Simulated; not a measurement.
{"formula": "MgB2C2", "space_group": "Pnnm", "property": "elastic stiffness", "method": {"name": "r²SCAN, from the stresses under strains of about 1% with the atoms relaxed, at 0 K", "program": "dft", "known_error": "In our tests of r²SCAN on semiconductors and insulators without moments, the bulk modulus was typically 6% from the measured one (167 crystals), and the shear modulus 4%, mostly too high (57)."}, "notes": ["The constants are the independent ones, in Voigt's notation, with x along a and y in the plane of a and b.", "The first three moduli are a polycrystal's, as Hill's means of Reuss's and Voigt's bounds, and they give the sound speeds and the Debye temperature. The hydrostatic bulk modulus is a single crystal's, in the limit of zero pressure. The minimum conductivity is Cahill's estimate of what vibrations alone would carry in the same solid fully disordered, at high temperature, and isn't the crystal's.", "An elastically stable crystal can still have unstable vibrations.", "The remaining notes are on the crystal's structure and ground state.", "The gap in r²SCAN is typically 20 to 30% too narrow, by our tests."], "caution": "Some of these results are doubtful; see the notes after them.", "structure": {"cell": {"a": 4.616, "b": 7.204, "c": 2.766}, "sites": [["Mg", "2a", 0, 0, 0], ["B", "4g", 0.3819, 0.23, 0], ["C", "4g", 0.2869, 0.7205, 0]], "relaxed_in": "r²SCAN", "starting_structure": "a calculated one from the Materials Project"}, "values": {"bulk_modulus_GPa": 147, "shear_modulus_GPa": 127, "young_modulus_GPa": 296, "poisson_ratio": 0.16, "elastically_stable": true, "elastic_constants_GPa": {"C11": 455, "C12": 26.2, "C13": 64.4, "C22": 175, "C23": 22.9, "C33": 687, "C44": 66.8, "C55": 256, "C66": 54.6}, "density_g_per_cm3": 2.53, "hydrostatic_bulk_modulus_GPa": 123, "bulk_modulus_bounds_GPa": [123, 172], "shear_modulus_bounds_GPa": [98.6, 156], "universal_anisotropy_index": 3.3, "bulk_over_shear_modulus": 1.16, "young_moduli_along_x_y_z_GPa": [446, 173, 676], "linear_compressibilities_along_x_y_z_per_TPa": [1.73, 5.3, 1.12], "longitudinal_sound_speed_km_per_s": 11.2, "transverse_sound_speed_km_per_s": 7.1, "mean_sound_speed_km_per_s": 7.81, "debye_temperature_K": 1109, "minimum_lattice_thermal_conductivity_W_per_m_K": 3.2}, "ground_state": {"method": "r²SCAN", "program": "dft", "energy_above_hull_meV_per_atom": 0, "magnetic_order": "none"}, "notes_on_the_results": {"notes": ["The crystal is so anisotropic that its polycrystal's moduli are only a rough guide."]}, "run_times": {"this_property": ["r²SCAN relaxation in a fixed cell for the elastic constants, 6 runs (10 atoms, 192 k-points): from 6 s (4 steps) to 8 s (5 steps) on 16 vCPUs (AMD EPYC), summing to 42 s.", "r²SCAN relaxation in a fixed cell for the elastic constants (10 atoms, 192 k-points, 2 steps): 7 s on 4 vCPUs (AMD EPYC).", "Together these used 12 vCPU-minutes."]}}